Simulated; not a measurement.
{"formula": "Y8Pd2Au", "space_group": "C2/m", "property": "magnetic ordering temperature, exchange couplings and magnons", "method": {"name": "r²SCAN linear response, with a classical Monte Carlo", "program": "The DFT code and UppASD 6.0.2"}, "notes": ["The spins are turned slightly, with all the electrons free to relax, and the energy is mapped on E = −Σ J e·e over pairs of unit vectors, so a positive J favours parallel spins.", "The response is on a k-mesh of 360 points, with 122 empty bands and a smearing of 0.1 eV.", "The model leaves out anisotropy, which can hold a collinear order against a small gain.", "The Curie–Weiss temperature is much rougher than an ordering temperature, and can have the wrong sign where couplings compete.", "A coupling's neighbours are the number of such pairs that an atom of its first site has, on average.", "An element's sites are numbered as they come in the structure.", "The values leave out spin–orbit coupling."], "caution": "Some of these results are doubtful; see the notes after them.", "structure": {"cell": {"a": 17.877, "b": 5.144, "c": 6.775, "beta": 106.83}, "sites": [["Y", "4i", 0.0916, 0, 0.4577], ["Y", "4i", 0.1721, 0, 0.9879], ["Y", "4i", 0.2969, 0, 0.6658], ["Y", "4i", 0.4658, 0, 0.2133], ["Pd", "4i", 0.32, 0, 0.2729], ["Au", "2a", 0, 0, 0]], "relaxed_in": "r²SCAN", "starting_structure": "a calculated one from the Alexandria database"}, "values": {"curie_temperature_K": null, "mean_field_temperature_K": null, "curie_weiss_temperature_K": 75, "model_keeps_the_order": false, "magnon_bandwidth_meV": null, "mean_spins_with_what_they_induce_μB": {"Y1": 0.41}, "chief_couplings": [{"pair": "Y1–Y1", "distance_Å": 3.48, "neighbours": 1, "J_meV": 10.3}, {"pair": "Y1–Y1", "distance_Å": 5.14, "neighbours": 2, "J_meV": 1.3}, {"pair": "Y1–Y1", "distance_Å": 6.09, "neighbours": 2, "J_meV": 0.9}, {"pair": "Y1–Y1", "distance_Å": 6.12, "neighbours": 1, "J_meV": 1.0}, {"pair": "Y1–Y1", "distance_Å": 6.21, "neighbours": 2, "J_meV": 1.9}, {"pair": "Y1–Y1", "distance_Å": 7.99, "neighbours": 2, "J_meV": 0.5}, {"pair": "Y1–Y1", "distance_Å": 12.66, "neighbours": 2, "J_meV": -0.7}]}, "ground_state": {"method": "r²SCAN", "program": "dft", "energy_above_hull_meV_per_atom": 67, "magnetic_order": "ferromagnetic"}, "notes_on_the_results": {"notes": ["No d or f shell in it has a moment of over 0.25 μB, so the model takes the atoms with the largest moments for its spins. Such moments needn't act as rigid spins, so its temperatures may be far off.", "In this calculation it is a metal.", "All of one atom's couplings add up to: Y1 +19.4 meV. The model fades them out between 7 and 14 Å, and each sum is of the faded ones, though the chief couplings are given whole.", "Cooled in UppASD, the model ends in another collinear order, 1.1 meV per spin below this order. That gain is 10.5% of the cooled state's energy. In that state the Y1–Y1 pairs at 6.09 Å that are parallel in this order have a mean cosine of −1.00, and the Y1–Y1 pairs at 9.30 Å that are parallel in this order have a mean cosine of −1.00.", "In a classical Monte Carlo (UppASD) the cooled state orders at 49 K, against 84 K in mean field. Since that state isn't the collinear order that was calculated, neither of its temperatures is given as a value. Couplings from small turns may not hold so far from the calculated order, so they suggest only that turning some spins would lower it. Moments this small change their size as they turn, which the model leaves out, so the temperatures may be wrong by a factor of two or more.", "The remaining notes are on the crystal's structure and ground state.", "DFT often gives a metal weak moments that the real one lacks, so this one's may not be real."]}, "run_times": {"this_property": ["r²SCAN single point (11 atoms, 64 k-points, spin-polarised, light settings): 23 s on 4 vCPUs (AMD EPYC).", "r²SCAN single point with exchange couplings (11 atoms, 360 k-points, spin-polarised): 42 min on 16 vCPUs (AMD EPYC).", "UppASD, classical Heisenberg Monte Carlo temperature scan with the model's ground state (2 spins and 74 couplings per cell, supercells of some thousands of spins): 36 s on 16 vCPUs (AMD EPYC).", "Together these used 11 vCPU-hours."]}}